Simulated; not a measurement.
{"material": "amorphous SiO₂/largely crystalline HfO₂ with an oxide layer of Ac, at 10.9×10¹⁴ cations/cm²", "family": "thinner and thicker dipole layers between amorphous silica and largely crystalline hafnia", "design": {"dopant": "Ac", "codopant": null, "share": 50, "cations": 12}, "added_cations_1e14_per_cm2": {"Ac": 10.88}, "method": "Learned potentials made this structure. NEP89 quenched the two films, and PET-MAD relaxed them, and then, with every mass set to 25 u, melted the middle of the stack at 5000 K, held it at 3200 K for 4.5 ps, cooled it to 1400 K in 9 ps and then to 100 K, and relaxed it. r²SCAN at 500 eV (PAW, Γ point, dipole correction) then relaxed it for up to 12 steps, towards 0.12 eV/Å. Atoms tagged 0 stayed where the potentials put them, and those tagged 2 moved as one body. The undoped stacks' and crystalline oxides' values were calculated beforehand in the DFT code, with the same PAW files. A threshold shift is the vacuum step of a blank, which is the same stack with a layer of HfO₂, less this stack's. The blank's layer has as many cations as this one. What HSE06 adds to the blank is taken from a blank with eight. No cell was tested for whether bonds still join the silica to the hafnia.", "check_against_measurements": "At this dose the method failed its check. With La, Al and Y, mean shifts from the blank were 0.37 V off, where predicting no shift gives 0.29, though the three came out in the measured order. From the stack with no layer, which wasn't the check's zero, they were 0.20 V off. The measured values were interpolated or scaled from other doses, and the other elements and quantities are unchecked at this one. No measured shift was compared for Ac.", "limits": "There is no silicon channel, gate metal or fixed charge, and the layer was put at the interface by hand. The potentials have no explicit long-range electrostatics. PET-MAD's energies favour large dipoles more than r²SCAN's do, so it probably exaggerates differences between layers. The slab's free faces can set its gap. The melt's height is fixed by an assumed volume for each oxide, which the added thickness mostly repeats.", "note": "This is one small glass. Its step scatters from glass to glass by 0.6 to 1.2 V, depending on the layer, so only the mean of many is a prediction. A state's shares are as the DFT code divides it among the atoms, and another division would give other shares.", "zero_of_the_shifts": "The blank only adds HfO₂ to HfO₂, which should shift nothing, yet its vacuum step lies 0.41 ± 0.05 V from that of the stack with no layer, for an unknown cause. So the zero of these shifts is unsure by about that much, and those from the blank were mostly more negative than the measured ones.", "threshold_shift_of_all_cells_V": {"mean": -0.761, "standard_error": 0.081, "cells": 127, "mean_from_the_stack_with_no_layer": -0.349}, "r2SCAN": {"vacuum_step_hafnia_less_silica_eV": -1.293, "slab_gap_eV": 3.913, "highest_filled_state_shares": {"Si": 0.0, "O": 0.9, "Hf": 0.01, "Ac": 0.08}, "lowest_empty_state_shares": {"Si": 0.0, "O": 0.4, "Hf": 0.6, "Ac": 0.0}, "threshold_shift_V": -0.223, "largest_force_left_eV_per_angstrom": 0.421, "dopants": {"Ac": {"effective_coordination_number": 5.76, "oxygen_bond_angstrom": 2.54, "share_of_its_oxygens_on_Si": 0.64, "share_of_its_oxygens_on_Hf": 0.29}}, "Si_O_Si_bridges": 38, "oxygens_on_one_Si": 20, "O_O_bonds": 0}, "structure_from_the_learned_potentials": {"cell_angstrom": [10.5, 10.5, 32.0], "elements": "Si Si O O O Si O Si Si O O Si O O Si O O O O O O Si O O Si Si Si Si O O O Si O O O O Si O Si O O O O O Si O O O Si O O Si O Si O O Si O O O Si O Si O O O O O Si O Si O Hf O Hf O O O O O O O O O Hf Hf Hf Hf O O O O O O O Hf Hf Hf O O O O O Hf Hf O O O O Hf O Hf O O O Hf O Hf Hf O Hf O O Hf O O O O Hf Hf Hf O Hf O O O O O Hf O Hf O O O Ac Ac O O Ac O Ac O Ac Ac O O Ac O O O O Ac Ac Ac O O O O O Ac O O O Ac", "tags": "110100111011100001001011010000100110001000000011011111000101111100111011111111111121212121222112112221222221222212122122121212212121112121111222111111111111111111111111111111", "positions_angstrom": [[5.449, 3.91, 15.346], [5.614, 7.513, 9.744], [6.332, 1.3, 5.446], [6.404, 0.824, 13.051], [5.314, 8.679, 8.653], [4.929, 1.329, 6.299], [2.456, 1.455, 10.066], [8.088, 3.061, 10.651], [1.791, 0.838, 16.108], [9.841, 3.925, 7.173], [6.641, 2.996, 11.444], [3.386, 0.708, 11.202], [0.904, 8.109, 14.568], [1.359, 10.039, 5.692], [8.41, 9.022, 7.64], [3.289, 8.158, 5.873], [5.456, 6.79, 6.669], [2.498, 10.346, 12.206], [3.045, 9.826, 7.885], [9.927, 9.384, 7.211], [4.409, 6.513, 10.261], [8.284, 3.799, 7.634], [0.596, 5.392, 14.659], [9.103, 3.968, 11.532], [10.483, 0.13, 6.338], [6.976, 0.295, 14.496], [7.74, 1.018, 6.22], [6.879, 6.454, 7.363], [4.402, 2.863, 6.379], [0.426, 1.409, 7.208], [0.013, 0.264, 9.64], [3.821, 6.833, 6.652], [3.861, 0.31, 5.609], [7.418, 6.519, 12.942], [3.054, 10.385, 15.738], [8.003, 7.577, 7.035], [0.567, 2.962, 7.599], [3.082, 6.84, 8.13], [0.848, 1.579, 10.129], [7.867, 2.301, 7.207], [8.279, 9.181, 9.232], [9.19, 0.723, 5.466], [6.716, 6.516, 8.983], [3.444, 5.372, 6.025], [4.472, 10.071, 8.659], [1.948, 3.514, 7.025], [4.775, 8.68, 16.844], [4.574, 8.829, 14.183], [2.856, 9.693, 6.255], [5.988, 5.425, 15.202], [6.483, 3.098, 16.389], [3.284, 5.741, 9.307], [6.253, 8.005, 11.109], [8.022, 2.436, 16.249], [8.104, 3.951, 9.226], [0.556, 2.949, 9.217], [3.469, 4.04, 6.975], [4.263, 1.886, 11.941], [7.447, 10.14, 7.002], [7.741, 9.416, 14.716], [4.481, 9.607, 15.567], [0.48, 1.865, 11.68], [1.122, 6.712, 13.787], [0.502, 10.426, 16.504], [3.98, 4.497, 8.48], [5.157, 0.792, 7.833], [2.034, 5.344, 10.179], [8.336, 1.431, 10.314], [5.727, 2.225, 12.561], [7.414, 4.981, 6.939], [9.016, 10.432, 10.227], [9.184, 9.614, 11.604], [7.734, 6.642, 22.378], [5.782, 4.051, 19.169], [7.714, 1.425, 22.49], [3.972, 5.043, 21.307], [5.984, 7.942, 22.855], [9.401, 5.424, 22.629], [0.594, 7.72, 20.808], [9.275, 0.181, 22.051], [6.082, 5.419, 22.621], [9.54, 2.61, 22.876], [2.489, 9.589, 26.546], [7.774, 5.232, 20.763], [2.487, 2.905, 25.02], [2.512, 3.688, 20.85], [5.986, 8.154, 25.026], [9.585, 9.044, 20.877], [4.237, 6.75, 24.54], [6.127, 0.165, 22.273], [9.488, 9.585, 26.551], [7.737, 9.272, 24.733], [2.486, 1.529, 26.493], [9.494, 7.948, 22.845], [6.316, 10.199, 19.24], [4.239, 0.239, 26.118], [2.462, 9.015, 20.906], [9.544, 3.93, 21.187], [2.487, 6.779, 26.495], [0.737, 9.272, 24.73], [0.74, 6.751, 24.539], [7.736, 2.688, 20.952], [0.737, 4.022, 24.727], [5.987, 2.906, 25.02], [7.738, 0.238, 26.119], [2.485, 4.337, 26.547], [7.736, 6.752, 24.54], [4.404, 7.76, 20.744], [4.236, 1.501, 24.536], [7.738, 5.489, 26.119], [0.74, 1.5, 24.535], [9.488, 2.904, 25.02], [1.033, 4.975, 21.36], [5.989, 4.333, 26.549], [2.504, 7.585, 22.678], [4.237, 5.489, 26.121], [7.739, 1.5, 24.536], [5.883, 9.244, 20.855], [0.738, 5.488, 26.118], [9.488, 6.776, 26.493], [0.782, 1.152, 22.406], [4.238, 4.023, 24.732], [2.451, 8.519, 18.992], [9.488, 8.155, 25.024], [0.856, 10.322, 20.692], [4.24, 9.275, 24.729], [9.487, 1.524, 26.489], [4.046, 10.312, 20.794], [2.488, 8.155, 25.023], [4.163, 1.159, 22.399], [0.738, 0.239, 26.116], [4.336, 2.467, 20.813], [4.418, 6.64, 22.464], [0.711, 2.441, 20.841], [5.987, 9.583, 26.554], [2.438, 10.496, 22.679], [9.488, 4.335, 26.547], [2.507, 2.576, 22.761], [5.976, 3.945, 21.199], [5.937, 2.645, 22.879], [0.583, 6.586, 22.472], [5.988, 1.523, 26.487], [7.738, 4.023, 24.73], [5.985, 6.774, 26.495], [0.482, 10.388, 13.349], [0.976, 4.271, 11.915], [8.248, 1.509, 17.53], [2.106, 1.699, 17.451], [4.647, 2.147, 18.314], [2.764, 3.784, 18.915], [7.357, 9.062, 17.396], [6.493, 7.082, 18.355], [4.147, 6.792, 18.356], [10.335, 1.301, 18.738], [5.508, 3.22, 13.848], [2.562, 6.282, 13.206], [7.814, 5.145, 18.303], [9.447, 9.445, 18.917], [1.365, 1.785, 14.871], [4.376, 10.342, 10.249], [7.724, 8.15, 20.907], [8.606, 5.843, 14.794], [0.71, 8.098, 17.228], [8.57, 7.157, 11.124], [5.69, 0.294, 15.589], [10.474, 6.606, 12.567], [2.192, 6.275, 17.077], [9.006, 6.991, 16.833], [8.002, 1.533, 14.896], [5.015, 6.913, 13.079], [4.051, 3.72, 16.129], [8.983, 3.736, 16.153], [9.721, 3.864, 19.19], [1.666, 4.125, 16.532]]}, "structure_after_r2SCAN": {"cell_angstrom": [10.5, 10.5, 32.0], "elements": "Si Si O O O Si O Si Si O O Si O O Si O O O O O O Si O O Si Si Si Si O O O Si O O O O Si O Si O O O O O Si O O O Si O O Si O Si O O Si O O O Si O Si O O O O O Si O Si O Hf O Hf O O O O O O O O O Hf Hf Hf Hf O O O O O O O Hf Hf Hf O O O O O Hf Hf O O O O Hf O Hf O O O Hf O Hf Hf O Hf O O Hf O O O O Hf Hf Hf O Hf O O O O O Hf O Hf O O O Ac Ac O O Ac O Ac O Ac Ac O O Ac O O O O Ac Ac Ac O O O O O Ac O O O Ac", "tags": "110100111011100001001011010000100110001000000011011111000101111100111011111111111121212121222112112221222221222212122122121212212121112121111222111111111111111111111111111111", "positions_angstrom": [[5.658, 3.693, 15.327], [5.619, 7.515, 9.746], [6.332, 1.3, 5.446], [6.586, 0.779, 12.781], [5.314, 8.679, 8.653], [4.929, 1.329, 6.299], [2.456, 1.494, 10.087], [8.09, 3.05, 10.64], [2.191, 0.698, 16.016], [9.841, 3.925, 7.173], [6.583, 3.006, 11.301], [3.361, 0.683, 11.214], [1.056, 7.951, 14.477], [1.359, 10.039, 5.692], [8.41, 9.022, 7.64], [3.289, 8.158, 5.873], [5.456, 6.79, 6.669], [2.437, 10.298, 12.14], [3.045, 9.826, 7.885], [9.927, 9.384, 7.211], [4.415, 6.504, 10.249], [8.284, 3.799, 7.634], [0.751, 5.184, 14.495], [9.073, 3.912, 11.587], [10.483, 0.13, 6.338], [7.343, 0.276, 14.132], [7.74, 1.018, 6.22], [6.879, 6.454, 7.363], [4.402, 2.863, 6.379], [0.426, 1.409, 7.208], [0.015, 0.262, 9.56], [3.821, 6.833, 6.652], [3.861, 0.31, 5.609], [7.406, 6.451, 12.907], [3.644, 10.473, 15.873], [8.003, 7.577, 7.035], [0.567, 2.962, 7.599], [3.082, 6.84, 8.13], [0.839, 1.552, 10.122], [7.867, 2.301, 7.207], [8.279, 9.181, 9.232], [9.19, 0.723, 5.466], [6.716, 6.516, 8.983], [3.444, 5.372, 6.025], [4.472, 10.071, 8.659], [1.948, 3.514, 7.025], [5.22, 8.339, 16.314], [4.593, 8.987, 13.815], [2.856, 9.693, 6.255], [6.238, 5.193, 15.4], [6.698, 2.752, 16.26], [3.284, 5.742, 9.304], [6.254, 8.015, 11.099], [8.267, 2.232, 16.011], [8.104, 3.951, 9.226], [0.556, 2.949, 9.217], [3.469, 4.04, 6.975], [4.272, 1.826, 11.982], [7.447, 10.14, 7.002], [8.319, 9.54, 14.276], [4.833, 9.514, 15.28], [0.422, 1.793, 11.657], [1.219, 6.571, 13.676], [0.955, 10.17, 16.209], [3.98, 4.497, 8.48], [5.157, 0.792, 7.833], [2.007, 5.341, 10.113], [8.342, 1.424, 10.274], [5.788, 2.17, 12.454], [7.414, 4.981, 6.939], [9.042, 10.438, 10.207], [9.252, 9.603, 11.552], [8.069, 6.454, 22.084], [6.074, 3.974, 18.933], [8.041, 1.158, 22.155], [4.299, 4.758, 21.163], [6.323, 7.686, 22.601], [9.754, 5.237, 22.35], [0.942, 7.48, 20.479], [9.661, -0.01, 21.76], [6.437, 5.203, 22.317], [9.891, 2.4, 22.601], [2.847, 9.307, 26.242], [8.128, 5.048, 20.515], [2.845, 2.623, 24.717], [2.85, 3.468, 20.604], [6.345, 7.872, 24.723], [9.956, 8.839, 20.615], [4.596, 6.468, 24.237], [6.541, -0.101, 21.743], [9.847, 9.303, 26.247], [8.095, 8.99, 24.43], [2.845, 1.247, 26.189], [9.889, 7.74, 22.581], [6.513, 10.208, 18.734], [4.598, -0.043, 25.814], [2.841, 8.775, 20.55], [9.886, 3.742, 20.929], [2.846, 6.497, 26.192], [1.096, 8.99, 24.427], [1.098, 6.469, 24.236], [8.094, 2.468, 20.654], [1.095, 3.74, 24.424], [6.346, 2.624, 24.717], [8.097, -0.044, 25.815], [2.843, 4.055, 26.244], [8.094, 6.47, 24.236], [4.652, 7.49, 20.439], [4.594, 1.219, 24.233], [8.096, 5.207, 25.816], [1.098, 1.218, 24.231], [9.846, 2.622, 24.717], [1.378, 4.739, 21.128], [6.347, 4.051, 26.246], [2.842, 7.364, 22.438], [4.595, 5.207, 25.818], [8.097, 1.218, 24.232], [6.245, 8.892, 20.134], [1.096, 5.206, 25.815], [9.846, 6.494, 26.19], [1.174, 0.924, 22.094], [4.596, 3.741, 24.429], [2.827, 8.307, 18.637], [9.846, 7.872, 24.721], [1.217, 10.098, 20.399], [4.599, 8.993, 24.426], [9.846, 1.242, 26.186], [4.411, 10.05, 20.387], [2.847, 7.873, 24.72], [4.599, 0.836, 22.026], [1.097, -0.043, 25.813], [4.676, 2.224, 20.532], [4.763, 6.432, 22.159], [1.047, 2.232, 20.556], [6.345, 9.301, 26.251], [2.846, 10.244, 22.332], [9.846, 4.053, 26.244], [2.851, 2.305, 22.493], [6.31, 3.732, 20.912], [6.29, 2.368, 22.593], [0.949, 6.376, 22.162], [6.347, 1.241, 26.184], [8.097, 3.741, 24.427], [6.343, 6.492, 26.192], [0.442, 10.314, 13.433], [1.042, 4.17, 11.876], [8.588, 1.1, 17.078], [2.316, 1.49, 17.438], [4.902, 1.824, 18.067], [3.085, 3.709, 18.708], [7.693, 8.989, 16.968], [6.684, 7.388, 18.596], [4.436, 6.483, 17.976], [10.567, 1.115, 18.508], [5.697, 3.146, 13.775], [2.631, 6.144, 13.024], [8.101, 5.099, 18.093], [9.701, 9.251, 18.679], [1.747, 1.706, 14.84], [4.368, 10.362, 10.231], [8.102, 8.018, 20.726], [8.73, 5.483, 14.494], [0.923, 7.864, 17.03], [8.597, 7.182, 11.12], [6.159, 0.066, 15.291], [10.503, 6.516, 12.52], [2.437, 6.085, 16.801], [9.097, 6.806, 16.566], [8.259, 1.612, 14.516], [5.014, 6.868, 13.014], [4.255, 3.461, 16.056], [9.198, 3.54, 16.1], [10.046, 3.756, 18.92], [1.802, 3.892, 16.441]]}, "run_times": ["melt and quench of 2 cells with the learned potential PET-MAD, 64 runs (174 atoms): 2,699 to 5,147 s each on 4 vCPUs (AMD EPYC, Intel Xeon).", "r²SCAN relaxation, 128 runs (174 atoms): 419 to 4,135 s each on 16 vCPUs (AMD EPYC, Intel Xeon).", "a step, with no result as it stopped with an error, 8 runs: 7 to 9 s each on 16 vCPUs (AMD EPYC, Intel Xeon)."]}